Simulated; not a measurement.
{"formula": "Cu5AgAu6", "space_group": "Immm", "property": "relaxed structure and formation energy", "method": {"name": "r²SCAN", "program": "our DFT code", "known_error": "On alloys and other crystals with few anions or none in our tests, it missed measured formation enthalpies by 0.05 eV per atom and volumes by 1.5% on average. Its competing phases and elements may have used any of our builds. Put on one zero, their energies agreed within 0.13 meV per atom in nine of ten, but about one magnetic run in fifty ended in another state."}, "notes": ["A learned potential took the relaxation's first steps, and DFT finished it. No distortion of lower symmetry was looked for, except any that an order of spins or orbitals brings, so the crystal may be unstable against one.", "The values with spin–orbit coupling rest on a further run, with no atom moved. All the others leave it out. In our tests on six compounds, our DFT code and VASP differed by 0.01 eV per atom on average in the coupling's effect on the formation energy.", "The hull is built from a list of measured and predicted phases of these elements, in the same method. Most of those were relaxed by a learned potential and then loosely by DFT, which in a few left the potential's cell as it was.", "In our tests the cohesive energies of 22 transition metals missed by 0.4 eV per atom on average, and a compound carries its elements' errors in proportion.", "The states at the Fermi level are averaged over about 0.1 eV.", "A label such as Cu1 counts that element's sites, in the structure's order.", "The formation energy is relative to fcc Cu, fcc Ag and fcc Au.", "Our list of phases has no other structure of this formula, so none was compared."], "values": {"formation_energy_eV_per_atom": -0.044, "energy_above_hull_meV_per_atom": 16, "cohesive_energy_eV_per_atom": 3.62, "band_gap_eV": 0.0, "states_at_fermi_level_per_eV_per_atom": 0.29, "unenhanced_sommerfeld_coefficient_mJ_per_K2_per_mol_of_atoms": 0.68, "density_g_per_cm3": 14.81, "volume_Å3_per_atom": 15.02, "magnetic_order": "none", "formation_energy_with_spin_orbit_eV_per_atom": -0.055, "band_gap_with_spin_orbit_eV": 0.0, "states_at_fermi_level_with_spin_orbit_per_eV_per_atom": 0.3, "dimensions_of_bonding": 3, "is_polar": false, "nearest_neighbours_Å": {"Cu–Au": 2.64, "Ag–Au": 2.81}, "neighbours": {"Cu1": "8 Au (4 at 2.64 and 4 at 2.70 Å) and 4 Cu at 2.93 Å [cuboctahedron]", "Cu2": "8 Au (2 at 2.68 and 6 at 2.79 Å), 2 Ag at 2.83 Å and 2 Cu at 2.84 Å [cuboctahedron]", "Cu3": "8 Au (4 at 2.68 and 4 at 2.70 Å) and 4 Cu (2 at 2.84 and 2 at 2.93 Å) [cuboctahedron]", "Ag": "8 Au (4 at 2.81 and 4 at 2.83 Å) and 4 Cu at 2.83 Å [cuboctahedron]", "Au1": "6 Cu (2 at 2.64, 2 at 2.70 and 2 at 2.79 Å), 2 Ag at 2.83 Å and 4 Au at 2.89 Å [cuboctahedron]", "Au2": "7 Cu (3 at 2.68, 2 at 2.70 and 2 at 2.79 Å), 1 Ag at 2.81 Å and 4 Au (2 at 2.83 and 2 at 2.89 Å) [cuboctahedron]"}, "lowest_mixture_of_other_formulas": [{"formula": "Cu4AgAu5", "space_group": "P4/mmm", "share_of_atoms": 0.833, "formation_energy_eV_per_atom": -0.061, "structure_is_from": "Alexandria"}, {"formula": "CuAu", "space_group": "P4/mmm", "share_of_atoms": 0.167, "formation_energy_eV_per_atom": -0.055, "structure_is_from": "the Materials Project"}], "energy_above_that_mixture_meV_per_atom": 16}, "structure": {"cell": {"a": 4.061, "b": 7.316, "c": 12.136}, "sites": [["Cu", "2a", 0, 0, 0], ["Cu", "4i", 0, 0, 0.3374], ["Cu", "4j", 0.5, 0, 0.1739], ["Ag", "2d", 0.5, 0, 0.5], ["Au", "4h", 0, 0.269, 0.5], ["Au", "8l", 0, 0.2385, 0.1693]], "relaxed_in": "r²SCAN", "before_relaxation": {"source": "a calculated one from the Alexandria database", "space_group": "Immm", "cell": {"a": 4.126, "b": 7.433, "c": 12.215}, "sites": [["Cu", "2a", 0, 0, 0], ["Cu", "4i", 0, 0, 0.3379], ["Cu", "4j", 0.5, 0, 0.1741], ["Ag", "2d", 0.5, 0, 0.5], ["Au", "4h", 0, 0.2685, 0.5], ["Au", "8l", 0, 0.2378, 0.1693]]}}, "notes_on_the_results": {"notes": ["No lower state came from starting with parallel spins."]}, "run_times": {"relaxation_and_ground_state": ["The learned potential PET-MAD, first guess at the structure, which DFT may not use (12 atoms): 10 s on 4 vCPUs (AMD EPYC).", "Our DFT code, r²SCAN single point, 5 runs (12 atoms): from 18 s (192 k-points, light settings) to 62 s (480 k-points) on 4 vCPUs (Intel Xeon), summing to 3.3 min.", "Our DFT code, r²SCAN relaxation, 2 runs (12 atoms): 8 s (225 k-points, 7 steps) and 12 s (480 k-points, 6 steps) on 16 vCPUs (AMD EPYC).", "Our DFT code, r²SCAN single point with band energies (12 atoms, 240 k-points, bands at 192 k-points): 23 s on 16 vCPUs (Intel Xeon).", "Our DFT code, r²SCAN single point with density of states (12 atoms, 135 k-points, 1,080-point k-mesh for the density of states): 20 s on 16 vCPUs (Intel Xeon).", "Our DFT code, r²SCAN+SOC single point with density of states (12 atoms, 135 k-points, 1,080-point k-mesh for the density of states): 91 s on 16 vCPUs (Intel Xeon).", "Together these used 55 vCPU-minutes."]}}